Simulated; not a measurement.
{"formula": "ZrFeSi2", "space_group": "Cmce", "property": "orbital make-up of the electronic states", "method": {"name": "r²SCAN, with Löwdin's projections of the states", "program": "our DFT code", "known_error": "In our tests on 61 crystals, our DFT code and VASP agreed within 0.05 eV on a centre and 1 point on a share nine times in ten, but another choice of orbitals often changes a share by 10 to 60% of itself, and typically moves a centre by 0.1 eV, or by 0.3 for an early metal's d and 0.7 for a metal's p."}, "notes": ["Our DFT code projects the states on free atoms' orbitals, made orthogonal by Löwdin's method, and our own script averages over energy, so counts and shares are approximate.", "A shell's centre is the mean energy of the middle 80% of its filled states, over all its element's atoms, and its marks are the means around their 10% and 90% points. Its count includes its share of the bonds, so a formally empty shell has one too.", "Energies are from the Fermi level, and states are counted down to −12 eV, or −17 for Zr 4d and Si 3p. A shell may have gaps between its marks, so its centre is a mean and needn't be a level. Weight in a distant band can pull a mark far out, and the centre too.", "Densities of states are of both spins, and are converged to about 5%, except beside narrow peaks and in dips. Those at the Fermi level are averaged over about 0.1 eV, so beside a steep edge they take in its tail.", "The rest of the states lies in shells that aren't named, such as most elements' outer s, or in no orbital, as between the atoms. Most metals' empty p shells aren't projected on, so their neighbours' counts and shares take in part of that weight.", "The remaining notes are on the crystal's structure and ground state.", "r²SCAN puts the magnetic metals Cr, Fe and Co too low in energy beside many of their compounds, so one that has been made can seem unstable, most of all where that element is among its competing phases.", "r²SCAN can give a metal moments that are too large, or that the real one lacks, and can choose the wrong order."], "caution": "The crystal's structure or ground state is in some doubt; see the notes after the results.", "structure": {"cell": {"a": 5.086, "b": 18.972, "c": 14.285}, "sites": [["Zr", "8f", 0, 0.0352, 0.174], ["Zr", "8f", 0, 0.1222, 0.9168], ["Zr", "8f", 0, 0.202, 0.6821], ["Fe", "8c", 0.25, 0.25, 0], ["Fe", "8e", 0.25, 0.1633, 0.25], ["Fe", "8f", 0, 0.0415, 0.6227], ["Si", "8d", 0.2406, 0, 0], ["Si", "8e", 0.25, 0.4169, 0.25], ["Si", "8f", 0, 0.0874, 0.3571], ["Si", "8f", 0, 0.1393, 0.5063], ["Si", "8f", 0, 0.1687, 0.1003], ["Si", "8f", 0, 0.2378, 0.3573]], "relaxed_in": "r²SCAN", "starting_structure": "a calculated one from the Materials Project"}, "values": {"filled_shells": {"Zr 4d": {"electrons_per_atom": 3.3, "centre_eV": -2.76, "lower_mark_eV": -7.0, "upper_mark_eV": -0.6}, "Fe 3d": {"electrons_per_atom": 6.9, "centre_eV": -2.5, "lower_mark_eV": -4.6, "upper_mark_eV": -0.7}, "Si 3p": {"electrons_per_atom": 2.9, "centre_eV": -3.98, "lower_mark_eV": -8.2, "upper_mark_eV": -1.4}}, "states_at_the_fermi_level_per_eV_per_atom": 0.46, "mean_states_per_eV_per_atom_in_ranges_from_the_fermi_level": {"−1.5 to 0 eV": 0.57, "−0.3 to 0 eV": 0.45, "0 to 0.3 eV": 0.57, "0 to 1.5 eV": 0.52}, "shares_at_the_fermi_level_percent": {"Fe 3d": 46, "Zr 4d": 31, "Si 3p": 16, "the rest": 7}, "states_at_the_fermi_level_per_eV_per_atom_of_its_element": {"Zr 4d": 0.57, "Fe 3d": 0.84, "Si 3p": 0.15}}, "ground_state": {"method": "r²SCAN", "program": "our DFT code", "energy_above_hull_meV_per_atom": 32, "magnetic_order": "ferrimagnetic", "kind_of_order_is_decided_in_this_method": false}, "notes_on_the_results": {"notes": ["Within 1.5 eV of the Fermi level the density of states, per eV and atom and averaged over about 0.1 eV, is highest (0.77) at +0.85 eV. Within 1.5 eV of the Fermi level it is lowest (0.29) at +1.20 eV.", "The remaining notes are on the crystal's structure and ground state.", "In its magnetic order, a distortion shifts atoms by up to 0.02 Å, which is averaged out in the structure that is given."]}, "run_times": {"this_property": ["Our DFT code, r²SCAN single point with density of states (48 atoms, 147 k-points, 980-point k-mesh for the density of states, spin-polarised): 24 min on 16 vCPUs (AMD EPYC)."]}}